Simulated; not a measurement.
{"formula": "Mn3WO6", "space_group": "R-3", "property": "surface energy and band edges", "of": {"face": "(1 0 -1 1)", "terminations": ["O, with MnO at 0.22 Å beneath it as cut", "O, with Mn at 0.27 Å, O at 0.53 Å and MnO2 at 1.40 Å beneath it as cut"]}, "method": {"name": "r²SCAN+U (U = 1.7 eV on Mn and 3 eV on W) on a slab", "program": "dft"}, "notes": ["The cut breaks 15.6 Mn–O (2.08 to 2.33 Å) and 2.6 W–O (1.93 Å) bonds per nm², for the two new faces together.", "The slab's two sides differ, so its energy and stress are their means, and any pair of numbers is in the order of the terminations.", "With a U, the d or f electrons at a face may have several states, and no other was sought.", "The slab is bare and stoichiometric. A learned potential (PET-OMat) chose its cut.", "The values leave out spin–orbit coupling.", "The remaining notes are on the crystal's structure and ground state.", "In our tests on oxides of divalent Mn or Ni, the gap in r²SCAN with a U was mostly too narrow, by up to 1.8 eV.", "r²SCAN+U can choose the wrong magnetic order, or give one to a crystal that really has none."], "caution": "Some of these results are doubtful; see the notes after them.", "values": {"mean_surface_energy_J_per_m2": null, "ionisation_energy_eV": null, "electron_affinity_eV": null}, "structure": {"cell": {"a": 8.89, "c": 10.475}, "sites": [["Mn", "18f", 0.039, 0.2684, 0.2103], ["W", "3a", 0, 0, 0], ["W", "3b", 0, 0, 0.5], ["O", "18f", 0.0194, 0.1817, 0.8893], ["O", "18f", 0.0257, 0.1929, 0.3996]], "relaxed_in": "r²SCAN+U (U = 1.7 eV on Mn and 3 eV on W)", "starting_structure": "a measured one from the Crystallography Open Database", "slab": {"atoms": 60, "thickness_A": 18.6, "surface_cell": {"a": 6.2, "b": 6.21, "gamma": 91.5}}}, "ground_state": {"method": "r²SCAN+U", "program": "dft", "energy_above_hull_meV_per_atom": 14, "magnetic_order": "ferrimagnetic", "kind_of_order_is_decided_in_this_method": false}, "notes_on_the_results": {"notes": ["As cut, the slab has an electric field inside, from a polar cut or from charge that passes between its sides, and it wasn't relaxed. Another termination of this face needn't have one. Such a field tilts a slab's levels, and makes its energy depend on its thickness. So its figures are unreliable, and none is given as a value.", "The remaining notes are on the crystal's structure and ground state.", "The magnetic order is undecided, since the lowest states are too close to rank with confidence.", "The gap depends on the order: in r²SCAN+U and on the same k-points, another state, with opposed spins and no net moment, has a gap that is 0.32 eV wider."], "on_the_method": {"known_error": "None applies, since it gives no value."}}, "run_times": {"this_property": ["The learned potential PET-OMat, first guess at the structure, which DFT may not use (20 atoms): 9 s on 4 vCPUs (Intel Xeon).", "The learned potential PET-OMat, screening and relaxations of candidate slabs, 5 runs: from 93 s (at most 96 atoms, 1 face) to 8.9 min (at most 200 atoms, 5 faces) on 16 vCPUs, summing to 22 min.", "r²SCAN+U relaxation in a fixed cell, 4 runs (6 k-points, spin-polarised, cell with vacuum): from 47 s (60 atoms, 8 steps) to 2.2 min (100 atoms, 8 steps) on 16 vCPUs (AMD EPYC), summing to 6.2 min.", "r²SCAN+U single point, 9 runs (spin-polarised): from 15 s (20 atoms, 4×4×4 k-mesh) to 2.9 min (60 atoms, 16 k-points, cell with vacuum) on 16 vCPUs (AMD EPYC), summing to 14 min.", "r²SCAN+U single point, 3 runs (spin-polarised): from 19 s (20 atoms, 72 k-points) to 2.2 min (60 atoms, 12 k-points, cell with vacuum) on 4 vCPUs, summing to 3.3 min.", "r²SCAN+U single point, 2 runs (60 atoms, 81 k-points, spin-polarised, cell with vacuum): 7.0 to 10 min each on 32 vCPUs.", "r²SCAN+U single point with band energies, 3 runs (spin-polarised): from 9 s (20 atoms, 36 k-points, bands at 1 k-point) to 4.5 min (100 atoms, 12 k-points, bands at 20 k-points, cell with vacuum) on 16 vCPUs (AMD EPYC), summing to 8.2 min.", "HSE06 single point with band energies (20 atoms, 36 k-points, bands at 5 k-points, spin-polarised): 57 s on 16 vCPUs (AMD EPYC).", "HSE06 single point, 3 runs (60 atoms, 4 k-points, spin-polarised, cell with vacuum): 2.4 to 4.2 min each on 16 vCPUs (AMD EPYC), summing to 9.5 min.", "r²SCAN+U single point, 6 runs (spin-polarised): from 14 s (20 atoms, 63 k-points) to 5.6 min (100 atoms, 16 k-points, cell with vacuum) on 16 vCPUs (AMD EPYC), summing to 12 min.", "r²SCAN+U relaxation in a fixed cell, 2 runs (spin-polarised, cell with vacuum): 62 s (60 atoms, 4 k-points, 8 steps) and 6.7 min (100 atoms, 9 k-points, 9 steps) on 16 vCPUs (AMD EPYC).", "r²SCAN+U single point with band energies (100 atoms, 16 k-points, bands at 20 k-points, spin-polarised, cell with vacuum): 9.2 min on 16 vCPUs (AMD EPYC).", "Together these used 34 vCPU-hours.", "These runs were for 5 cuts of its faces together."]}}